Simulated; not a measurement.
{"formula": "Cu3GaAl2Se6", "space_group": "C2", "property": "self-trapping of a carrier as a small polaron", "of": {"carrier": "hole"}, "method": {"name": "r²SCAN supercell at one k-point, searched from several distortions in PBEsol, with the carrier's self-interaction avoided by taking its energy from an orbital of the distorted, neutral cell and its forces from a run with a twentieth of it", "program": "VASP 6.6.1, with our DFT code for the permittivities", "known_error": "In 34 cases in oxides and halides, of which only three were free holes, it agreed with measurement on whether a carrier traps itself."}, "notes": ["Only a few of the crystal's bonds and sites were distorted, so a trap elsewhere isn't ruled out.", "The remaining notes are on the crystal's structure and ground state.", "r²SCAN puts Cu's and Ag's filled d levels too high, so such a compound's gap is typically 0.6 to 1.1 eV too narrow, and can close."], "values": {"trapping_energy_eV": 0.0}, "structure": {"cell": {"a": 7.919, "b": 11.061, "c": 12.521, "beta": 108.43}, "sites": [["Cu", "2a", 0, 0, 0], ["Cu", "2b", 0, 0.2517, 0.5], ["Cu", "4c", 0.1665, 0.5008, 0.3336], ["Cu", "4c", 0.1666, 0.75, 0.8328], ["Ga", "4c", 0.1668, 0.2505, 0.8337], ["Al", "2a", 0, 0.5005, 0], ["Al", "2b", 0, 0.7507, 0.5], ["Al", "4c", 0.1669, 1.0006, 0.3334], ["Se", "4c", 0.0822, 0.6245, 0.1665], ["Se", "4c", 0.0814, 0.8758, 0.6656], ["Se", "4c", 0.0834, 0.3765, 0.6662], ["Se", "4c", 0.0845, 0.1244, 0.1669], ["Se", "4c", 0.25, 0.3762, 0.0013], ["Se", "4c", 0.2495, 0.626, 0.5011]], "relaxed_in": "r²SCAN", "starting_structure": "a guess, made by putting other elements into another crystal's structure, and relaxing or resizing it with learned potentials"}, "ground_state": {"method": "r²SCAN", "program": "our DFT code", "energy_above_hull_meV_per_atom": 1, "magnetic_order": "none"}, "notes_on_the_results": {"notes": ["The supercell has 72 atoms, and its images lie 11.1 Å apart. In that cell, at one mean-value k-point, away from Γ, VASP relaxed eight starting distortions with PBEsol, in which none bound the hole, and then the likeliest of them with r²SCAN. In r²SCAN, at that k-point, the undistorted cell's highest filled orbital is 66% on Cu and 33% on Se, counting only what lies within spheres about the atoms.", "No self-trapped hole was found. From the likeliest starting structure it spread too far to count as localised in both functionals, even when the forces that it exerts on the atoms were artificially increased. So the trapping energy is given as 0. A large polaron, wider than the cell, isn't ruled out.", "A starting distortion around a single atom was calculated for Cu and Se, and for no other element. A lower state may have been missed, since the starting structures covered two of the four sites of Cu and two of the six sites of Se."]}, "run_times": {"this_property": ["Our DFT code, r²SCAN single point (24 atoms, 24 k-points): 23 s on 4 vCPUs (AMD EPYC).", "Our DFT code, r²SCAN DFPT Γ-point phonons, permittivity and Born charges with their ground state (24 atoms, 45 k-points, 192-point k-mesh for the density and further k-points of its own for the field's response): 12 min on 16 vCPUs (AMD EPYC)."]}}